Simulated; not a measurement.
{"formula": "Bi3AsSe3", "space_group": "P2_1/m", "property": "electronic permittivity and Born charges", "method": {"name": "HSE06 perturbation theory, with the ions held, on the structure from r²SCAN+rVV10", "program": "dft", "known_error": "In our tests of HSE06 on 19 crystals without moments, the electronic permittivity was typically 2% from the measured one, and at worst 35% too low."}, "notes": ["The structure's stability wasn't tested in HSE06.", "The remaining notes are on the crystal's structure and ground state.", "Without spin–orbit coupling, the gap in r²SCAN+rVV10 of a compound of Pb, Bi or Po can be far wider than the real one, as it is in PbTe and Bi₂Te₃.", "With spin–orbit coupling a gap in r²SCAN+rVV10 is usually too narrow, so it needn't be nearer the real one than the gap without."], "caution": "Some of these results are doubtful; see the notes after them.", "structure": {"cell": {"a": 8.431, "b": 4.177, "c": 11.841, "beta": 93.71}, "sites": [["Bi", "2e", 0.1283, 0.25, 0.3645], ["Bi", "2e", 0.1584, 0.25, 0.881], ["Bi", "2e", 0.6295, 0.25, 0.3508], ["As", "2e", 0.1361, 0.25, 0.6317], ["Se", "2e", 0.0947, 0.25, 0.1315], ["Se", "2e", 0.6019, 0.25, 0.1188], ["Se", "2e", 0.6404, 0.25, 0.6198]], "relaxed_in": "r²SCAN+rVV10", "starting_structure": "a calculated one from the Alexandria database"}, "values": {"electronic_permittivity": null, "refractive_index": null, "principal_refractive_indices": null, "birefringence": null, "reflectance_below_the_gap": null, "electronic_polarisability_Å3_per_formula_unit": null, "electronic_permittivity_tensor": null, "born_charges_e": null}, "ground_state": {"method": "r²SCAN+rVV10", "program": "dft", "energy_above_hull_meV_per_atom": 59, "magnetic_order": "none"}, "notes_on_the_results": {"notes": ["The numbers that follow are only as calculated, and are too unsure to count as results. The response to a field didn't converge with the k-points of our usual mesh, and no finer one was run.", "Electronic permittivity ε∞, with the ions held: 25.68 along b, and from 19.38 to 21.18 in the plane of a and c, with a mean of 22.08. Well below the gap and above the vibrations, the mean gives a refractive index of 4.699, and the birefringence is 0.665.", "Born charges in e, as means over directions, with their range over an element's sites: Bi +5.67 to +8.82, As −7.01, Se −6.63 to −2.44.", "Where the gap without exact exchange is narrow or closed, as it is here, HSE06's electronic permittivity can be far off.", "Spin–orbit coupling closes the gap in r²SCAN+rVV10, so these values, which leave it out, may be far off."]}, "run_times": {"this_property": ["HSE06 single point (14 atoms, 24 k-points): 28 s on 16 vCPUs (AMD EPYC).", "HSE06 DFPT permittivity and Born charges with their ground state (14 atoms, 24 k-points): 14 min on 32 vCPUs (AMD EPYC).", "Together these used 7.7 vCPU-hours."]}}